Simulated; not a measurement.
{"formula": "Ba2PtRhN2", "space_group": "Pmmm", "property": "plasma frequency and Fermi velocity", "method": {"name": "r²SCAN", "program": "The DFT code and BoltzTraP2 26.3.1", "known_error": "In our tests on 28 metals, its plasma frequencies missed the measured ones by 13% in the median and were mostly too high, most of all in the magnets Fe and FeSn, at 1.7 and 2.6 times the measured."}, "notes": ["BoltzTraP2 interpolated the bands from 294 irreducible k-points. The sums over the Fermi surface are at 300 K, without spin–orbit coupling. The plasma frequency is Drude's, unscreened. All electrons are taken to have one mean free path λ, which isn't calculated. Correlations that make electrons heavier are left out."], "structure": {"cell": {"a": 3.817, "b": 3.83, "c": 8.534}, "sites": [["Ba", "2q", 0, 0, 0.2559], ["Pt", "1f", 0.5, 0.5, 0], ["Rh", "1h", 0.5, 0.5, 0.5], ["N", "1b", 0.5, 0, 0], ["N", "1g", 0, 0.5, 0.5]], "relaxed_in": "r²SCAN", "starting_structure": "a calculated one from the Open Quantum Materials Database"}, "values": {"plasma_frequency_eV": 4.58, "rms_fermi_velocity_1e5_m_per_s": 7.33, "resistivity_times_mean_free_path_1e-16_ohm_m2": 17.6, "lowest_plasma_frequency_eV": 1.56, "highest_plasma_frequency_eV": 5.53, "resistivity_times_mean_free_path_along_best_axis_1e-16_ohm_m2": 12.2, "resistivity_times_mean_free_path_along_worst_axis_1e-16_ohm_m2": 115}, "ground_state": {"method": "r²SCAN", "program": "dft", "energy_above_hull_meV_per_atom": 7, "magnetic_order": "none"}, "notes_on_the_results": {"notes": ["The plasma frequency is 5.53 eV along a, 5.47 along b and 1.56 along c, with a root mean square of 4.58. On their own k-mesh, these sums have 0.31 states per eV and atom at the Fermi level.", "The resistivity times λ is 12.2 × 10⁻¹⁶ Ω m² along a, 12.5 along b and 115 along c, with a harmonic mean of 17.6."]}, "run_times": {"this_property": ["r²SCAN single point with band energies (6 atoms, 360 k-points, bands at 115 k-points): 17 s on 4 vCPUs (AMD EPYC).", "r²SCAN single point with band energies, 2 runs (6 atoms, 360 k-points): 8 s (bands at 294 k-points) and 11 s (bands at 320 k-points) on 16 vCPUs (AMD EPYC).", "BoltzTraP2, band interpolation and Boltzmann transport, 2 runs (6 atoms, 5 bands): 8 s (115 irreducible k-points) and 8 s (294 irreducible k-points) on 4 vCPUs (Intel Xeon).", "Together these used 7.3 vCPU-minutes."]}}